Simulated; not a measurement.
{"formula": "TaI2Cl2", "space_group": "Immm", "property": "point defect", "of": {"defect": "S on Cl's site"}, "method": {"name": "HSE06 supercell at one k-point, with the atoms held where r²SCAN+rVV10 left them after a search in PBEsol, and corrected for its size", "program": "VASP 6.6.1, with our DFT code for the band gap and the permittivities, and pydefect 0.10.1 for the correction"}, "notes": ["Charges from +1 to −1 were calculated, in a supercell of 50 atoms whose images lie 11.1 Å apart. There, at one mean-value k-point, away from Γ, VASP relaxed nine defect structures with PBEsol, and then, with r²SCAN+rVV10, the best at each charge that the defect held. A relaxation stops, often at its first step in the second functional, once it is predicted to gain under 4 meV more in the first or 8 meV in the second, and that gain is counted. One that runs out of steps may have up to 50 meV left. The size correction (after Kumagai and Oba) uses a static permittivity of 5.5 to 11.0 by axis.", "Only the nearest neighbours are listed, so longer bonds may be left out.", "The remaining notes are on the crystal's structure and ground state.", "The gap of a halide in r²SCAN+rVV10 is typically 25 to 35% too narrow, by our tests."], "caution": "Some of these results are doubtful; see the notes after them.", "values": {"host_band_gap_eV": 2.0, "stable_charges": [1, 0, -1], "transition_levels": [{"charges": "+1/0", "above_valence_band_eV": 0.41, "below_conduction_band_eV": 1.59}, {"charges": "0/-1", "above_valence_band_eV": 1.17, "below_conduction_band_eV": 0.83}]}, "structure": {"cell": {"a": 7.503, "b": 8.182, "c": 9.816}, "sites": [["Ta", "4e", 0.208, 0, 0], ["I", "4i", 0, 0, 0.231], ["I", "4j", 0.5, 0, 0.1936], ["Cl", "8n", 0.23, 0.2826, 0]], "relaxed_in": "r²SCAN+rVV10", "starting_structure": "a calculated one from the Materials Project"}, "ground_state": {"method": "r²SCAN+rVV10", "program": "our DFT code", "energy_above_hull_meV_per_atom": 0, "magnetic_order": "none"}, "notes_on_the_results": {"notes": ["VASP then ran HSE06 on three of the defect's structures and on the perfect cell, with the atoms held. Those are the states that were stable in r²SCAN or might become so, and the hybrid hasn't tested any other charge. The valence-band top is the perfect cell's highest level, moved by r²SCAN's step from its k-point to the true top, and the gap of 2.0 eV is HSE06's by our DFT code. These values leave out spin–orbit coupling, which narrows the ground state's gap by 0.06 eV.", "As the Fermi level rises through the gap, the defect's charge goes from +1 to 0, then −1. (+1/0) lies 0.41 eV above the valence-band top and 1.59 eV below the conduction-band bottom. (0/−1) lies 1.17 eV above the valence-band top and 0.83 eV below the conduction-band bottom.", "Counting from the valence-band top, the study from r²SCAN+rVV10's energies, in the same gap, has (+1/0) at 0.54 eV; (0/−1) at 1.16 eV.", "At a charge of −1, it has 1 Ta at 2.20 Å, where Cl had 1 Ta at 2.32 Å. At a charge of 0, with one unpaired electron and 85% of the atoms' spin on two Ta, it has 1 Ta at 2.17 Å, where Cl had 1 Ta at 2.32 Å. At a charge of +1, it has 1 Ta at 2.17 Å, where Cl had 1 Ta at 2.32 Å.", "At a charge of −1, HSE06 leaves a force of 0.7 eV/Å, net of any in the perfect cell, on an atom, so that state might gain up to some tenths of an eV by relaxing."], "on_the_method": {"known_error": "Only two deep acceptors' levels were checked, which were 0.06 and 0.13 eV deeper than measured."}}, "run_times": {"this_property": ["Our DFT code, r²SCAN single point, 2 runs (10 atoms): 8 s (3×3×3 k-mesh) and 13 s (5×5×5 k-mesh) on 4 vCPUs (AMD EPYC).", "Our DFT code, r²SCAN single point with band energies, 2 runs (10 atoms, 3×3×3 k-mesh): 11 s (bands at 24 k-points) and 18 s (bands at 55 k-points) on 4 vCPUs (AMD EPYC).", "Our DFT code, HSE06 single point with band energies (10 atoms, 4×4×4 k-mesh, bands at 2 k-points): 2.2 min on 16 vCPUs (Intel Xeon).", "Our DFT code, r²SCAN single point with band energies (10 atoms, 4×4×4 k-mesh, bands at 4 k-points): 17 s on 4 vCPUs (Intel Xeon).", "Our DFT code, r²SCAN DFPT Γ-point phonons, permittivity and Born charges with their ground state (10 atoms, 96 k-points, further k-points of its own for the field's response): 70 s on 16 vCPUs (Intel Xeon).", "pydefect, finite-size charge corrections, 10 runs: 2 to 3 s each on 4 vCPUs (AMD EPYC), summing to 22 s.", "Its runs, timed or not, include those on the perfect crystal, and the semilocal search for the defect's structures."]}}